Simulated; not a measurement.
{"property": "capture of carriers at a defect's level", "host": "monoclinic ZrO₂", "formula": "ZrO2", "space_group": "P2_1/c", "defect": "Os on a site of Zr", "symbol": "Os_Zr", "level": "(+3/+2)", "series": ["Capture at the levels of Os_Zr in monoclinic ZrO₂", "Capture at the (+3/+2) level of Os_Zr in monoclinic ZrO₂, alone and with a neighbouring defect", "Capture at the (+3/+2) level of defects on a site of Zr in monoclinic ZrO₂", "Capture at the (+3/+2) level of Os on a cation's site, in several hosts"], "method": "Every value is calculated by DFT, and not measured, in our plane-wave PAW DFT code. Each is under its method's name: the screened hybrid HSE06; DD-r²SCAN, which is r²SCAN with a share of 1/ε∞ = 0.206 of unscreened exact exchange; the middle-range hybrid HISS; or plain r²SCAN, whose gap is too narrow. The cell has 144 sites, on r²SCAN's lattice, with one mean-value k-point and smooth cutoffs centred on 510 eV (HSE06 and HISS) and 540 eV (DD-r²SCAN and r²SCAN). Each charge's start came from a search of many sites, shapes and spins in r²SCAN and HSE06. HSE06 relaxed those starts. To find two states that a downhill path joins, one charge's structure is then given the other charge and relaxed. Each method relaxed both states at those spins, and followed each along the line through the minima, with closed shells kept unpolarised. Lower electronic states were searched for at both minima's structures, and not at the other points. The points take a looser SCF tolerance than the default, which moved a test's energy by under 0.2 meV. Where the carrier leaves its orbital on the defect, the difference of the two curves is extended as a straight line. Levels have Kumagai and Oba's correction (Phys. Rev. B 89, 195205), and count from that method's own band edges. The ions beyond the cell are added, as a second vibration that a point charge displaces, to the relaxation energies, Huang–Rhys factors, light, barriers and cross-sections. Cross-sections follow Alkauskas, Yan and Van de Walle (Phys. Rev. B 90, 075202), on each method's anharmonic curves. All take HSE06's electron–phonon coupling with the bands within 26 meV of the edge, uncorrected for the cell's charge, and a point charge's Sommerfeld factor at HSE06's harmonic mean mass. That analysis is by our own code. There is no spin–orbit coupling, dispersion term, vibrational entropy or narrowing of the gap by vibrations.", "lab_check": {"result": "This kind missed most of the marks that were set before it was compared with measurements. Only its levels passed. The figures are HSE06's, mostly for Si, Ge and GaN, and no gate oxide or silicon nitride was checked.", "levels": "Passed in HSE06 and DD-r²SCAN, and missed in the other two. 55 of 57 were found, and missed by 0.13 eV on average (10% of the gap), and by up to 0.67. DD-r²SCAN's missed by 0.13, HISS's by 0.18 and r²SCAN's by 0.28. Differences within a host missed by 0.14 eV, which is 90% of their mean size, though those over 0.2 eV had the right sign in 93% of pairs. The only three in oxides (Ga₂O₃ and ZnO) were all about 0.4 eV too shallow (34 to 71% of their depth). HSE06's gaps of GaN and AlN are 8% too narrow, and the other hybrids' 5 to 16% too wide. Oxides' gaps may be further off.", "relaxation_energies": "Missed. 20 were too large by 0.17 eV on average (53% of the measured mean), as an offset and not a factor, and the other hybrids' were larger still. In GaN about 0.07 eV of that comes from how the measured ones are defined. Changes within a host were good to 28%, and those over 0.1 eV had the right sign in 96% of pairs. Ten phonon energies were 37% too low, largely as they leave out the ions beyond the cell.", "light": "Missed. All 16 energies were too low, by 0.45 eV on average (17%; DD-r²SCAN's missed by 12% and HISS's by 11%) and by up to 1.3 in ZnO, though changes over 0.2 eV within a host all had the right sign. Ten widths in GaN were within 11% on average, but their order was unreliable.", "cross_sections": "Missed badly. 30 of 44 got a value. The 16 that release under three times their relaxation energy were off by a median factor of 10, and by up to 10⁵. The other 14 were off by a median factor of about 6,000, and by up to 10¹⁰ or more, nearly all too low, as were all 7 at attractive centres.", "barriers": "Missed. The cross-sections' own had a value for only 11, which missed by 0.02 eV on average, or as much as their size. Of the 16 classical barriers on the curves, 8 were under 0.1 eV, and the rest were 0.12 to 2.3 eV. So a high barrier or a small cross-section here doesn't show that the real capture is slow."}, "known_error": "A random sample, of 69 levels of 25 defects, was repeated in HSE06 in a cell about twice as large, at one k-point. In gaps over 2 eV the levels moved by 0.3% of the gap on average, the relaxation energies by 1.5% of their mean and the barriers by 5% of theirs. In narrower gaps those were 1.3%, 7% and 27%, the last mostly in a few cases. Cross-sections typically moved under twofold, but at worst by over 10⁵ (in Ge). By the later, fuller set of those repeats, about one in nine distances between the minima, and one in seven Huang–Rhys factors, moved by 10% or more. Searching 26 crossings in all coordinates changed their barriers by about 20% of their mean, and lowered 5 by over 0.1 eV. In a small cell, VASP's HSE06 repeated 172 sums of the two relaxation energies to 0.3% of their mean in the wider gaps, and to 0.5% in the narrower. In one more it ended in another electronic state, and was 55% higher. A barrier that rests on an extended curve is rough. Searching 47 defects again, with three times the random moves, found a state that was over 0.1 eV lower at 5 of their 154 stable charges (3%), all in oxides.", "definitions": "Q is the mass-weighted distance along the straight line from the higher charge's minimum (x = 0) to the lower's (x = 1). A charge's relaxation energy is its energy at the other's structure above its own minimum. Its phonon energy is from the cell's curvature along Q about that minimum, and its Huang–Rhys factor counts the phonons in its relaxation. A barrier on the curves is the least classical energy at which the two states meet, with the carrier at its band's edge. Tunnelling or a crossing off the line can make a real activation energy far lower, and a repulsive centre's field adds to it. Marcus's is (released − λ)²/4λ, for the mean relaxation energy λ, where the two are within twofold. A capture is inverted if it releases more than the final charge's relaxation energy. Light's energies are vertical ones, between the level and that band's edge. They're given where they lie in the gap and both charges keep the carrier on the defect, and don't show that it glows. A width is at half height, for a Gaussian. It takes one vibration along the line for all those in the cell, and so is narrower than they would give wherever soft and stiff ones both take part. A cross-section is for direct capture by many phonons alone, into one final structure, and is the coefficient over √(3kT/m), with the density-of-states mass. It leaves out capture through excited or hydrogen-like states, other vibrations, Auger capture and light, so a real one can be far larger. The carrier is taken to be in its band, though many oxides trap holes by themselves. A host's atom between the sites, with an empty site beside it, has sometimes just swung aside by about 1 Å, with its bonds whole. A small v is a vacancy.", "notes_with_values_in_HSE06_unless_they_name_another_method": ["In this host HSE06 traps a hole with no defect, about 0.18 eV from its band's edge. So a defect binds one only by as much as its level is deeper than that.", "Some of these results are doubtful; see the notes after them."], "band_gap_eV": {"HSE06": 5.29, "DD-r²SCAN": 6.01, "HISS": 6.14, "r²SCAN": 4.15}, "level_above_valence_band_eV": {"HSE06": 0.68, "DD-r²SCAN": 0.88, "HISS": 0.82, "r²SCAN": 0.22}, "distance_between_the_minima_u½Å": {"HSE06": 1.96, "DD-r²SCAN": 1.94, "HISS": 2.0, "r²SCAN": 1.66}, "longest_move_of_an_atom_Å": {"HSE06": 0.12, "DD-r²SCAN": 0.12, "HISS": 0.13, "r²SCAN": 0.1}, "part_of_each_relaxation_energy_from_ions_beyond_the_cell_eV": 0.27, "states": [{"charge": 3, "net_spin_μB": 1, "structure_in_HSE06": "One Os lies on a 7-fold site of Zr, with 7 O at 1.81 to 2.20 Å.", "relaxation_energy_eV": {"HSE06": 0.83, "DD-r²SCAN": 0.84, "HISS": 0.93, "r²SCAN": 0.66}, "phonon_energy_meV": {"HSE06": 37, "DD-r²SCAN": 37, "HISS": 39, "r²SCAN": 36}, "Huang_Rhys_factor": {"HSE06": 18.0, "DD-r²SCAN": 18.0, "HISS": 20.0, "r²SCAN": 14.0}}, {"charge": 2, "net_spin_μB": 2, "structure_in_HSE06": "One Os lies on a 7-fold site of Zr, with 7 O at 1.88 to 2.10 Å.", "relaxation_energy_eV": {"HSE06": 0.91, "DD-r²SCAN": 0.92, "HISS": 1.01, "r²SCAN": 0.76}, "phonon_energy_meV": {"HSE06": 37, "DD-r²SCAN": 38, "HISS": 39, "r²SCAN": 38}, "Huang_Rhys_factor": {"HSE06": 21.0, "DD-r²SCAN": 21.0, "HISS": 22.0, "r²SCAN": 16.0}}], "electron_capture": {"reaction": "Os_Zr(+3) + e⁻ → Os_Zr(+2)", "centre": "attractive", "energy_released_eV": {"HSE06": 4.61, "DD-r²SCAN": 5.13, "HISS": 5.32, "r²SCAN": 3.93}, "barrier_on_the_curves_eV": {"HSE06": "over 2.5", "DD-r²SCAN": "over 2.5", "HISS": "over 2.5", "r²SCAN": "over 2.5"}, "Marcus's_barrier_eV": {"HSE06": "over 2.5", "DD-r²SCAN": "over 2.5", "HISS": "over 2.5", "r²SCAN": "over 2.5"}, "emitted_light_eV": {"HSE06": 3.7, "DD-r²SCAN": 4.21, "HISS": 4.3, "r²SCAN": 3.18}, "its_width_at_0_K_eV": {"HSE06": 0.52, "DD-r²SCAN": 0.53, "HISS": 0.55, "r²SCAN": 0.49}, "absorbed_light_that_frees_the_carrier_eV": {"DD-r²SCAN": 5.97}, "doubts_on_the_cross_section": "In HSE06 the capture releases over three times its relaxation energy, where one vibration gives far too little, and other routes usually take over. An attractive centre often captures much faster through its hydrogen-like states.", "direct_multiphonon_cross_section_at_300_K_cm²": {"HSE06": "under 1e-24", "DD-r²SCAN": "under 1e-24", "HISS": "under 1e-24", "r²SCAN": "under 1e-24"}, "in_HSE06": {"coupling_eV_per_u½Å": 0.014, "coupling_taken_at": "Os_Zr(+2)", "Sommerfeld_factor_at_300_K": 29.0}}, "hole_capture": {"reaction": "Os_Zr(+2) + h⁺ → Os_Zr(+3)", "centre": "repulsive", "energy_released_eV": {"HSE06": 0.68, "DD-r²SCAN": 0.88, "HISS": 0.82, "r²SCAN": 0.22}, "barrier_on_the_curves_eV": {"HSE06": 0.01, "DD-r²SCAN": 0.0, "HISS": 0.0, "r²SCAN": 0.08}, "Marcus's_barrier_eV": {"HSE06": 0.01, "DD-r²SCAN": 0.0, "HISS": 0.01, "r²SCAN": 0.09}, "absorbed_light_that_frees_the_carrier_eV": {"HSE06": 1.59, "DD-r²SCAN": 1.8, "HISS": 1.83, "r²SCAN": 0.98}, "doubts_on_the_cross_section": "The coupling along the line is very weak, as it is where symmetry forbids it, so other vibrations, or a band just past the edge, may carry the capture. A point charge overstates the repulsion of so heavy or weakly screened a carrier.", "direct_multiphonon_cross_section_at_300_K_cm²": {"HSE06": 1.5e-21, "DD-r²SCAN": 2e-21, "HISS": 1.6e-21, "r²SCAN": 6.9e-23}, "its_range_among_the_hybrids_in_decades": 0.1, "in_HSE06": {"coupling_eV_per_u½Å": 0.002, "coupling_taken_at": "Os_Zr(+3)", "Sommerfeld_factor_at_300_K": 2.9e-05, "coefficient_at_300_K_cm³_per_s": 9.4e-15, "cross_section_cm²": {"150 K": 6.9e-23, "450 K": 5.7e-21}, "its_activation_energy_near_300_K_eV": 0.1}}, "agreement_between_methods": {"the_level_lies": {"in the gap's lower half": "HSE06, DD-r²SCAN, HISS and r²SCAN"}, "the_lower_barrier_on_the_curves_is": {"the hole's": "HSE06, DD-r²SCAN, HISS and r²SCAN"}, "the_electron's_capture_is": {"inverted": "HSE06, DD-r²SCAN, HISS and r²SCAN"}, "the_hole's_capture_is": {"not inverted": "HSE06, HISS and r²SCAN", "inverted": "DD-r²SCAN"}, "range_of_λ_among_the_hybrids_as_percent_of_its_mean": 11}, "atoms_in_HSE06": {"orbital_that_takes_the_carrier": "By Löwdin's projections at x = 0.5 and one k-point, which can make like atoms differ, it has 44% on Os1 (mostly d), 19% on O1 (mostly p), 8% on O2 (mostly p), 6% on O3 (mostly p), 5% on O4 (mostly p) and 5% on O5 (mostly p), and 1% on the half of the atoms that is furthest from the defect.", "bonds_and_near_distances_that_change_most_Å_from_+3_to_+2": ["Zr3–O1 2.325 → 2.195", "O1–Os1 1.814 → 1.932", "Zr2–O3 2.429 → 2.319", "O7–Os1 2.202 → 2.100", "O1–Zr1 2.304 → 2.207", "O3–Zr4 2.492 → 2.396"], "columns": "atom | place at x = 0, in Å from the defect's middle | move to x = 1, in Å | moments at x = 0 and 1, in μB | Bader charges likewise", "nearest_atoms": ["Os1 | 0.00 0.00 0.00 | 0.02 0.04 -0.02 | 0.66 1.34 | 2.80 2.63", "O1 | -1.07 -1.30 0.66 | -0.06 -0.02 0.04 | 0.03 0.17 | -1.00 -1.15", "O2 | -1.45 1.10 -0.24 | -0.07 -0.01 0.01 | 0.10 0.14 | -1.03 -1.11", "O3 | 0.56 1.38 1.23 | 0.04 0.05 0.10 | 0.08 0.08 | -1.13 -1.22", "O4 | 1.44 -0.98 -0.84 | 0.04 -0.04 -0.06 | 0.04 0.06 | -1.15 -1.22", "O5 | -0.68 -0.56 -1.75 | -0.04 -0.06 0.01 | 0.02 0.05 | -1.14 -1.18", "O6 | 1.06 -0.94 1.57 | 0.01 0.03 -0.05 | -0.01 0.00 | -1.22 -1.22", "O7 | 1.06 1.51 -1.20 | -0.04 -0.02 0.04 | 0.01 0.03 | -1.29 -1.28", "Zr1 | -0.42 -2.16 2.70 | -0.02 0.04 -0.05 | 0.01 0.01 | 2.74 2.74", "Zr2 | 1.84 0.48 3.09 | -0.02 0.02 -0.02 | 0.00 0.01 | 2.74 2.74", "Zr3 | -2.99 -2.59 0.41 | 0.06 0.04 0.01 | 0.00 0.01 | 2.73 2.74", "Zr4 | -0.48 3.14 2.65 | 0.02 -0.02 0.00 | 0.00 0.00 | 2.73 2.73"]}, "curves_in_HSE06": {"columns": "x | Q in u½Å | the cell's energy in eV above its own minimum, of Os_Zr(+3) | of Os_Zr(+2). Brackets mark a point that the curve leaves out, as one charge's electrons are changing their state there or before it, and a dash one that wasn't obtained.", "points": ["-1.86 | -3.64 | 2.629 | 5.922", "-1.41 | -2.76 | 1.423 | 4.053", "-0.96 | -1.87 | 0.620 | 2.585", "-0.49 | -0.95 | 0.152 | 1.451", "0.00 | 0.00 | 0.000 | 0.642", "0.25 | 0.49 | 0.037 | 0.357", "0.50 | 0.98 | 0.146 | 0.157", "0.75 | 1.47 | 0.322 | 0.039", "1.00 | 1.96 | 0.560 | 0.000", "1.47 | 2.88 | 1.167 | 0.138", "1.99 | 3.89 | (1.553) | 0.600", "2.51 | 4.90 | – | 1.406", "3.04 | 5.95 | – | 2.613"]}, "host_crystal": {"primitive_cell_Å": ["5.1534 0.0000 -0.0098", "0.0000 5.2249 0.0000", "-0.8617 0.0000 5.2606"], "supercell_matrix": [[-1, -2, -1], [1, -2, 1], [-2, 1, 1]], "nearest_image_Å": 12.5, "means_over_directions_in_r²SCAN": {"optical_permittivity": 4.86, "static_permittivity": 20.1, "mean_longitudinal_optical_phonon_meV": 87}, "masses_of_one_band_and_valley_in_HSE06": {"electron": {"density_of_states": 3.1, "harmonic_mean": 1.4}, "hole": {"density_of_states": 3.3, "harmonic_mean": 2.6}}}, "notes_on_the_results": {"notes_with_values_in_HSE06_unless_they_name_another_method": ["With no defect, this host traps two holes in HSE06 as an O–O bond, and this level is little deeper than that, if at all. "]}, "run_times": ["HSE06 relaxation and search for lower electronic states in our DFT code, 3 runs (144 atoms): 29 to 36 s each on one H100.", "HSE06 in our DFT code: both charges' relaxations, the points of both curves, and the searches for lower electronic states (144 atoms): 215 s on one H100.", "HSE06 relaxation of the perfect supercell, and band edges in the primitive cell, in our DFT code (144 atoms): 16 s on one H200.", "HSE06 electron–phonon couplings with the band edges in our DFT code (144 atoms): 192 s on one H100.", "DD-r²SCAN in our DFT code: both charges' relaxations, the points of both curves, and the searches for lower electronic states (144 atoms): 267 s on one H100.", "DD-r²SCAN relaxation of the perfect supercell, and band edges in the primitive cell, in our DFT code (144 atoms): 24 s on one H200.", "HISS in our DFT code: both charges' relaxations, the points of both curves, and the searches for lower electronic states (144 atoms): 266 s on one H100.", "HISS relaxation of the perfect supercell, and band edges in the primitive cell, in our DFT code (144 atoms): 33 s on one H200.", "r²SCAN in our DFT code: both charges' relaxations, the points of both curves, and the searches for lower electronic states (144 atoms): 1,881 s on 32 vCPUs (Intel Xeon).", "r²SCAN relaxation of the perfect supercell, and band edges in the primitive cell, in our DFT code (144 atoms): 12 s on 32 vCPUs (AMD EPYC)."]}